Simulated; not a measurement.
{"formula": "YBiO3", "space_group": "R3c", "property": "phonon spectrum", "method": {"name": "harmonic phonons by finite displacements in r²SCAN", "program": "Our DFT code for the forces and phonopy 4.13 for the interpolation, with our own scripts for the force constants and sums", "known_error": "In our tests of r²SCAN on insulators without moments, the highest optical frequency at Γ, without any longitudinal shift, was typically 1.3% from the measured one (91 crystals) and the entropy at 298 K 1.2% (62), with nine in ten within about 6 and 4%, but one soft polar mode was 30% too low."}, "notes": ["The force constants are from frozen waves at 4 distinct wavevectors, on a superlattice that is at least 12 Å across.", "The LO–TO splitting is from Born charges and ε∞ found by perturbation theory in our DFT code with r²SCAN.", "The sums over the modes are given whether or not the crystal survives to each temperature, and leave out anharmonicity and thermal expansion.", "An instability between the calculated wavevectors could be missed, as could a weak one to a uniform strain.", "The Debye temperature is that of a Debye spectrum with the same mean frequency, and can lie far from the usual one, which rests on the sound waves.", "The dispersion's lines are in the reciprocal axes of the conventional cell, and run from Γ up to the wave that doubles the primitive cell. A point with * is interpolated, which is least sure for the lowest branches, and can make a real mode imaginary. At ζ = 0 the longitudinal modes have their shift for that direction.", "Wavevectors q are in the reciprocal axes of the conventional cell.", "The vibrations are calculated without spin–orbit coupling, which can shift them with such heavy atoms.", "The remaining notes are on the crystal's structure and ground state.", "With spin–orbit coupling a gap in r²SCAN is usually too narrow, so it needn't be nearer the real one than the gap without."], "caution": "The crystal's structure or ground state is in some doubt; see the notes after the results.", "structure": {"cell": {"a": 6.055, "c": 15.025}, "sites": [["Y", "6a", 0, 0, 0], ["Bi", "6a", 0, 0, 0.2119], ["O", "18b", 0.0464, 0.2907, 0.1118]], "relaxed_in": "r²SCAN", "starting_structure": "a calculated one from the Materials Project"}, "values": {"has_imaginary_modes": false, "highest_frequency_cm-1": 609, "optical_frequencies_at_gamma_cm-1": [77, 77, 107, 139, 139, 156, 209, 209, 213, 233, 237, 253, 253, 266, 266, 311, 311, 316, 377, 377, 429, 429, 454, 454, 485, 492, 609], "frequencies_at_zone_boundary_cm-1": {"q = (1/2, 0, 1/2)": [47, 47, 69, 69, 82, 82, 150, 150, 178, 178, 198, 198, 228, 228, 255, 255, 281, 281, 332, 332, 359, 359, 418, 418, 447, 447, 501, 501, 585, 585], "q = (0, 1/2, 1)": [53, 57, 65, 77, 80, 104, 127, 129, 144, 173, 196, 210, 211, 227, 240, 257, 260, 274, 319, 331, 348, 382, 435, 436, 442, 450, 493, 511, 556, 588], "q = (0, 0, 3/2)": [58, 58, 58, 58, 74, 74, 179, 179, 179, 179, 198, 198, 226, 226, 252, 252, 252, 252, 356, 356, 356, 356, 441, 441, 441, 441, 497, 497, 577, 577]}, "dispersion_cm-1": {"(ζ, 0, 0)": {"ζ = 0": [0, 0, 0, 77, 84, 107, 139, 151, 156, 209, 213, 216, 233, 237, 253, 259, 266, 311, 311, 316, 353, 377, 394, 429, 448, 454, 485, 492, 579, 609], "ζ = 3/4*": [38, 59, 70, 71, 81, 81, 131, 175, 177, 190, 194, 206, 217, 230, 242, 250, 275, 280, 316, 344, 360, 361, 428, 433, 446, 450, 499, 504, 561, 589], "ζ = 3/2": [53, 57, 65, 77, 80, 104, 127, 129, 144, 173, 196, 210, 211, 227, 240, 257, 260, 274, 319, 331, 348, 382, 435, 436, 442, 450, 493, 511, 556, 588]}, "(ζ, ζ, 0)": {"ζ = 0": [0, 0, 0, 77, 84, 107, 139, 151, 156, 209, 213, 216, 233, 237, 253, 259, 266, 311, 311, 316, 353, 377, 394, 429, 448, 454, 485, 492, 579, 609], "ζ = 1/3*": [56, 61, 62, 69, 84, 86, 129, 143, 176, 185, 187, 194, 224, 242, 245, 257, 272, 288, 315, 341, 347, 363, 414, 418, 446, 451, 499, 509, 576, 583], "ζ = 1/2": [53, 57, 65, 77, 80, 104, 127, 129, 144, 173, 196, 210, 211, 227, 240, 257, 260, 274, 319, 331, 348, 382, 435, 436, 442, 450, 493, 511, 556, 588]}, "(0, 0, ζ)": {"ζ = 0": [0, 0, 0, 77, 77, 107, 139, 139, 170, 209, 209, 233, 237, 242, 253, 253, 266, 266, 311, 311, 377, 377, 429, 429, 454, 454, 485, 485, 540, 609], "ζ = 3/4*": [31, 31, 55, 74, 74, 96, 149, 149, 176, 203, 203, 214, 233, 238, 239, 239, 275, 275, 321, 321, 375, 375, 433, 433, 451, 451, 490, 492, 549, 601], "ζ = 3/2": [58, 58, 58, 58, 74, 74, 179, 179, 179, 179, 198, 198, 226, 226, 252, 252, 252, 252, 356, 356, 356, 356, 441, 441, 441, 441, 497, 497, 577, 577]}}, "density_of_states": {"bin_width_cm-1": 40, "percent_of_modes": [1, 13, 5, 7, 11, 9, 11, 5, 8, 3, 7, 7, 7, 1, 6, 0]}, "mean_frequency_cm-1": 274, "mean_frequency_by_element_cm-1": {"Y": 192, "Bi": 101, "O": 360}, "debye_temperature_of_the_mean_frequency_K": 526, "widest_gap_cm-1": 31, "branch_groups": [{"branches": 6, "range_cm-1": [0, 107], "kinetic_energy_percent": {"Bi": 79, "Y": 14}}, {"branches": 16, "range_cm-1": [123, 382], "kinetic_energy_percent": {"O": 62, "Y": 31}}, {"branches": 4, "range_cm-1": [394, 454], "kinetic_energy_percent": {"O": 95}}, {"branches": 2, "range_cm-1": [485, 513], "kinetic_energy_percent": {"O": 96}}, {"branches": 2, "range_cm-1": [540, 609], "kinetic_energy_percent": {"O": 96}}], "zero_point_energy_meV_per_atom": 51.0, "vibrational_free_energy_meV_per_atom": {"50 K": 51, "100 K": 48, "200 K": 34, "298 K": 12, "600 K": -95, "1000 K": -295}, "vibrational_entropy_J_per_K_mol_atoms": {"50 K": 2.9, "100 K": 8.0, "200 K": 17.8, "298 K": 25.6, "600 K": 41.5, "1000 K": 53.8}, "isochoric_heat_capacity_J_per_K_mol_atoms": {"50 K": 4.8, "100 K": 10.4, "200 K": 17.8, "298 K": 21.0, "600 K": 23.8, "1000 K": 24.5}, "isochoric_specific_heat_at_298_K_J_per_g_K": 0.303, "mean_on_site_force_constant_N_per_m": {"Y": 237, "Bi": 195, "O": 138}, "rms_displacement_along_one_axis_at_298_K_Å": {"Y": 0.081, "Bi": 0.092, "O": 0.102}, "rms_displacement_along_one_axis_at_0_K_Å": {"Y": 0.036, "Bi": 0.033, "O": 0.061}, "rms_displacement_by_axis_at_298_K_Å": {"Y": {"c": 0.09, "perpendicular to c": 0.077}, "Bi": {"c": 0.093, "perpendicular to c": 0.092}, "O": {"c": 0.105, "perpendicular to c": 0.101}}}, "ground_state": {"method": "r²SCAN", "program": "our DFT code", "energy_above_hull_meV_per_atom": 65, "magnetic_order": "none"}, "repeats": [{"of": "harmonic phonons", "report": ["VASP repeated the harmonic phonons with r²SCAN, on our DFT code's structure, at all its wavevectors. The Born charges and ε∞ are our DFT code's.", "Stability of the harmonic phonons in r²SCAN: no mode is imaginary at the wavevectors that were calculated, and the interpolation finds none between them, though it can miss a weak instability to a uniform strain.", "At Γ the optical modes are at 78 (×2), 107, 139 (×2), 157, 210 (×2), 213, 234, 237, 253 (×2), 267 (×2), 312 (×2), 316, 379 (×2), 430 (×2), 456 (×2), 486, 493 and 609 cm⁻¹. That is without the field of a longitudinal wave, which raises no mode above the highest. No mode elsewhere is higher.", "On the zone's boundary, where a wave doubles the cell, the lowest mode at each point is 47 cm⁻¹ at q = (1/2, 0, 1/2), 53 cm⁻¹ at q = (0, 1/2, 1) and 58 cm⁻¹ at q = (0, 0, 3/2). The softest has 69% of its kinetic energy on Bi, 16% on Y and 15% on O. Here q is in the reciprocal axes of the conventional cell.", "Branches, with each element's share of their kinetic energy: 6 from 0 to 107 cm⁻¹ (79% Bi, 14% Y); 16 from 123 to 384 cm⁻¹ (62% O, 31% Y); 4 from 395 to 456 cm⁻¹ (95% O); 2 from 486 to 514 cm⁻¹ (96% O); 2 from 541 to 609 cm⁻¹ (96% O). The widest gap between them spans 30 cm⁻¹. The lowest gap runs from 107 to 123 cm⁻¹, and the frequency of its upper edge is 1.15 times that of its lower edge.", "The mean frequency is 275 cm⁻¹. By element it is 193 for Y, 101 for Bi and 361 for O. At 298 K the root-mean-square displacement along one axis, averaged over all directions, is 0.081 Å for Y, 0.092 Å for Bi and 0.102 Å for O.", "The zero-point energy is 51.2 meV per atom, and the vibrational free energy, with it, is 12 meV per atom at 298 K, −95 at 600 K and −294 at 1000 K. At 298 K the entropy is 25.6 and the heat capacity at constant volume 21.0 J/(K·mol of atoms), which is 84% of 3R. These leave out anharmonicity and thermal expansion.", "For this check both codes moved the atoms by about 0.025 Å, and not the first run's 0.003, so our test by energy that the electrons kept their state is looser. VASP's energy at rest isn't tested, since the codes' energies can't be compared.", "VASP repeated the forces on our DFT code's structure."], "run_times": {"this_calculation": ["Our DFT code, r²SCAN single point, 45 runs: from 12 s (10 atoms, 4×4×4 k-mesh) to 27 s (20 atoms, 32 k-points) on 4 vCPUs (AMD EPYC), summing to 16 min.", "phonopy, phonon spectrum and thermal properties from given force constants (10 atoms): 2 s on 4 vCPUs (Intel Xeon)."]}}], "notes_on_the_results": {"notes": ["The optical frequencies at Γ are without the shift of the longitudinal modes, which takes none above the highest.", "The zone's boundary is listed only where a wave doubles the cell. The softest mode there has 69% of its kinetic energy on Bi, 16% on Y and 15% on O.", "The remaining notes are on the crystal's structure and ground state.", "Another structure of this formula, one built by analogy in space group C2/c, lies 14 meV per atom below the crystal.", "Without spin–orbit coupling, a wide gap in r²SCAN of an oxide of Bi is typically within about 10% of the measured edge of absorption."]}, "run_times": {"this_property": ["Our DFT code, r²SCAN single point, 46 runs: from 9 s (10 atoms, 4×4×4 k-mesh) to 35 s (20 atoms, 32 k-points) on 4 vCPUs (AMD EPYC), summing to 17 min.", "Our DFT code, r²SCAN DFPT permittivity and Born charges with their ground state (10 atoms, 4×4×4 k-mesh, further k-points of its own for the field's response): 30 s on 4 vCPUs (AMD EPYC).", "phonopy, phonon spectrum and thermal properties from given force constants (10 atoms): 2 s on 4 vCPUs (AMD EPYC).", "phonopy, phonon density of states from given force constants (10 atoms): 2 s on 4 vCPUs (AMD EPYC).", "phonopy, phonon dispersion from given force constants (10 atoms): 2 s on 4 vCPUs (AMD EPYC).", "Together these used 72 vCPU-minutes."]}}